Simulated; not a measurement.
{"formula": "MgTe2", "space_group": "Pa-3", "property": "point defect", "of": {"defect": "N on Te's site"}, "method": {"name": "r²SCAN+rVV10 supercell at one k-point, searched from several starting structures in PBEsol, corrected for its size, and set against HSE06's band edges", "program": "VASP 6.6.1, with our DFT code for the band edges and the permittivity, and pydefect 0.10.1 for the correction", "known_error": "Twenty-four acceptors' levels were 0.26 eV from measured ones on average, and mostly too deep; formation energies were 0.5 eV off for Schottky and Frenkel pairs, nearly all in halides, and a like calculation of neutral oxygen vacancies was 0.8 eV off."}, "notes": ["Charges from +1 to −1 were calculated, in a supercell of 48 atoms whose images lie 12.2 Å apart. There, at one mean-value k-point, away from Γ, VASP relaxed six defect structures with PBEsol, and then, with r²SCAN+rVV10, the best at each charge that the defect held. A relaxation stops, often at its first step in the second functional, once it is predicted to gain under 4 meV more in the first or 8 meV in the second, and that gain is counted. One that runs out of steps may have up to 50 meV left. The size correction (after Kumagai and Oba) uses a static permittivity of 12.5.", "N₂ is taken as no richer than at 1000 K and 1 bar, and all else is at 0 K.", "Only the nearest neighbours are listed, so longer bonds may be left out.", "The remaining notes are on the crystal's structure and ground state.", "The gap in r²SCAN+rVV10 is typically 20 to 30% too narrow, by our tests."], "values": {"host_band_gap_eV": 1.82, "stable_charges": [0, -1], "transition_levels": [{"charges": "0/-1", "above_valence_band_eV": 0.05, "below_conduction_band_eV": 1.77, "kind": "shallow acceptor"}], "formation_energy_with_fermi_level_at_valence_band_top_eV": {"0": 3.71, "-1": 3.76}, "formation_energy_with_fermi_level_in_mid_gap_eV": 2.85, "growth_for_these_energies": {"favours_the_defect": "most", "chemical_potentials_from_elements_at_0_K_eV": {"N": -1.03, "Te": -0.09}, "in_equilibrium_with": ["N₂ gas at 1000 K and 1 bar", "solid MgTe from the Materials Project"]}}, "structure": {"cell": {"a": 7.044}, "sites": [["Mg", "4a", 0, 0, 0], ["Te", "8c", 0.3868, 0.3868, 0.3868]], "relaxed_in": "r²SCAN+rVV10", "starting_structure": "a measured one from the Crystallography Open Database"}, "ground_state": {"method": "r²SCAN+rVV10", "program": "our DFT code", "energy_above_hull_meV_per_atom": 0, "magnetic_order": "none"}, "notes_on_the_results": {"notes": ["Aligned by the mean electrostatic potential, HSE06's valence-band top lies 0.27 eV below r²SCAN+rVV10's, and its conduction-band bottom 0.22 eV above r²SCAN+rVV10's, whose gap is 1.33 eV with the supercell's settings. These values leave out spin–orbit coupling, which narrows the ground state's gap by 0.07 eV. Unless it is said below, a deep level stays put while those edges move, so its depth changes by that edge's shift.", "The level (0/−1) is shallow: no deeper state of its hole was found by a search that began in PBEsol, and a hydrogen-like model with a calculated band mass of 0.56 free-electron masses binds it by roughly 0.049 eV.", "At a charge of −1, it has 3 Mg at 2.10 Å and 1 Te at 2.13 Å, where Te had 1 Te at 2.76 Å and 3 Mg at 2.95 Å, and 3 Mg atoms have moved 0.9 Å towards the defect's site."]}, "run_times": {"this_property": ["Our DFT code, r²SCAN single point, 2 runs (12 atoms): 5 s (32 k-points) and 13 s (108 k-points) on 4 vCPUs.", "Our DFT code, r²SCAN single point with band energies, 3 runs (12 atoms): from 7 s (32 k-points, bands at 9 k-points) to 11 s (32 k-points, bands at 33 k-points) on 4 vCPUs, summing to 26 s.", "Our DFT code, HSE06 single point with band energies (12 atoms, 54 k-points, bands at 1 k-point): 61 s on 16 vCPUs (AMD EPYC).", "Our DFT code, r²SCAN DFPT Γ-point phonons, permittivity and Born charges with their ground state (12 atoms, 5×5×5 k-mesh, further k-points of its own for the field's response): 54 s on 16 vCPUs (AMD EPYC).", "pydefect, finite-size charge corrections, 5 runs: 2 to 3 s each on 4 vCPUs (AMD EPYC), summing to 11 s.", "Its runs, timed or not, include those on the perfect crystal, and any on an element, but not those behind its hull of competing phases."]}}